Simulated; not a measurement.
{"material": "In₀.₀₆₂₅Al₀.₆₂₅Ga₀.₃₁₂₅N/In₀.₃₁₂₅Al₀.₆₈₇₅N on GaN(0001)", "family": "junctions of wurtzite nitrides and oxides", "design": {"substrate": "GaN", "face": "0001", "first": "In0.0625Al0.625Ga0.3125N", "second": "In0.3125Al0.6875N"}, "junction": "In₀.₀₆₂₅Al₀.₆₂₅Ga₀.₃₁₂₅N/In₀.₃₁₂₅Al₀.₆₈₇₅N on GaN(0001)", "substrate": "GaN", "face": "0001", "method": "VASP 6.6.1, with our DFT code for larger cells. Each layer is strained to the substrate's lattice and relaxed in r²SCAN+rVV10. Its band edges are HSE06's, plus the shift that spin–orbit coupling gives the valence edge in r²SCAN. A superlattice of the two, relaxed in r²SCAN, lines them up. An alloy's conduction edge is the centre of its lowest unfolded valley. For the second layer, our DFT code then relaxed the small cell and several random ones of 256 atoms in r²SCAN+rVV10, under the same strain, and calculated their levels in HSE06. The random cells' mean edges take the place of the small cell's. They are lined up with that cell by the mean potential at their atoms. The two programs' energies are matched at the small cell's highest filled and lowest empty levels, and our DFT code's unfolded weights are scaled to match VASP's in the small cell. The superlattice, the spin–orbit shift and the structures that are shown are the small cell's.", "check_against_measurements": {"summary": "Against ten measured wurtzite junctions, all with GaN or ZnO as one side, changes in the barrier for holes were worse than predicting none. That comes from ScAlN on GaN, which missed a second-hand value (Jin et al., 2020, as quoted by Lonergan et al., 2026) by 0.79 eV. Our DFT code gives the same barrier within 0.01, and the cause is unchecked. Scandium was left out of these rules after that was seen. The other nine missed by 0.07 on average, where their measured barriers average only 0.11 and none is over 0.25, so they miss the bar too. Of four barriers for electrons, two came out at about half the measured value, and one at over twice it. Larger barriers are unchecked, and the gaps weren't scored.", "properties": {"barrier for electrons": {"bar": "missed, with only four measured junctions against the six needed, which were 0.18 eV off on barriers that average 0.33", "least_change_taken_as_resolved": "0.35 eV"}, "barrier for holes": {"bar": "missed, with an error in a change of 0.25 eV, or 0.09 without one junction with scandium, where predicting no change has 0.17 and the bar is half of that", "least_change_taken_as_resolved": "0.35 eV"}}, "failed": {"barrier for holes, counting one junction with scandium, which was then left out of the family": "an error in a change of 0.25 eV, against a bar of 0.09 and 0.17 for predicting no change"}}, "limits": "The atoms are at rest and the interfaces abrupt. Each layer is taken as coherent and uniform, whether or not it could be grown so. This method's gaps are mostly too small, by up to about 0.3 eV in cubic III–V compounds, 0.5 in cubic II–VI ones and 0.9 in ZnO, so it can close a narrow gap that is really open. On this polar face the layers' polarisation gives them fields. The barriers are the steps at the interfaces, without those. In the second layer, the small cell lines indium up in a chain, which tends to lift and split its top valence levels. That is why the edges are from larger cells. The splitting and the structures that are shown, the superlattice's too, have the chain, and aren't the random alloy's. The random cells' standard errors are only from the scatter between them, and their edges aren't known to have converged with their size. In the second layer, the highest level of some random cells is a tail state with little of Γ's weight, and their band itself lies lower. The alloy of the first layer has only its small cell. An alloy's small cell can split its top valence bands without any strain, which lifts its valence edge. The small cell also mixes the valleys, so the conduction edge can lie 0.3 eV or more above the cell's lowest level, and is then uncertain by about 0.1. The line-up is the mean over two cuts of the alloy's cell, of which the first is shown. The check against measurements was made without the larger cells, so it doesn't test that step.", "definition": "A barrier is the step in energy that a carrier meets in passing from the first layer into the second, as the mean of the superlattice's two interfaces. For electrons it is the second layer's conduction edge less the first's, and for holes the first layer's valence edge less the second's.", "barriers_eV": {"HSE06": {"electrons": -0.76, "holes": -0.215}, "HSE06 with spin–orbit coupling": {"electrons": -0.76, "holes": -0.21}}, "alignment_as_calculated": "of type I, with both carriers in the second layer, though its smaller barrier is near enough to zero for the method's error to change the type", "fields_along_0001_in_the_superlattices_layers_MV_per_cm": [3.4, -3.0], "first_layer": {"material": "In0.0625Al0.625Ga0.3125N", "cell": "one special quasirandom structure of 32 atoms", "unstrained_a_by_Vegards_law_A": 3.154, "mean_strain_in_plane_percent": 0.89, "strain_along_growth_axis_percent": -0.32, "mean_tensile_stress_in_plane_GPa": 4.1, "mean_bond_lengths_A": {"Al–N": 1.904, "Ga–N": 1.961, "In–N": 2.1}, "band_gap_eV": {"HSE06": 4.177, "HSE06 with spin–orbit coupling": 4.174}, "HSE06_valleys_above_conduction_edge_eV": {"Γ": [0.0], "U": [1.61, 1.62, 1.61], "K": [2.12], "M": [2.29, 2.3, 2.34]}, "r2SCAN_splitting_of_top_two_valence_bands_by_strain_and_the_cells_low_symmetry_eV": 0.038, "structure_before_relaxing": {"cell_A": [[6.364, 0.0, 0.0], [-3.182, 5.511, 0.0], [0.0, 0.0, 10.112]], "symbols": ["Al", "N", "Al", "N", "Ga", "N", "Al", "N", "Al", "N", "Al", "N", "Ga", "N", "Al", "N", "Ga", "N", "Al", "N", "Ga", "N", "Al", "N", "Al", "N", "Ga", "N", "Al", "N", "In", "N"], "positions_A": [[0.0, 1.837, 1.264], [0.0, 1.837, 3.16], [1.591, 0.919, 3.792], [1.591, 0.919, 0.632], [0.0, 1.837, 6.32], [0.0, 1.837, 8.216], [1.591, 0.919, 8.848], [1.591, 0.919, 5.688], [-1.591, 4.593, 1.264], [-1.591, 4.593, 3.16], [0.0, 3.674, 3.792], [0.0, 3.674, 0.632], [-1.591, 4.593, 6.32], [-1.591, 4.593, 8.216], [0.0, 3.674, 8.848], [0.0, 3.674, 5.688], [3.182, 1.837, 1.264], [3.182, 1.837, 3.16], [4.773, 0.919, 3.792], [4.773, 0.919, 0.632], [3.182, 1.837, 6.32], [3.182, 1.837, 8.216], [4.773, 0.919, 8.848], [4.773, 0.919, 5.688], [1.591, 4.593, 1.264], [1.591, 4.593, 3.16], [3.182, 3.674, 3.792], [3.182, 3.674, 0.632], [1.591, 4.593, 6.32], [1.591, 4.593, 8.216], [3.182, 3.674, 8.848], [3.182, 3.674, 5.688]]}, "structure_after_relaxing": {"cell_A": [[6.364, 0.0, 0.0], [-3.182, 5.511, 0.0], [0.0, 0.0, 10.133]], "symbols": ["Al", "N", "Al", "N", "Ga", "N", "Al", "N", "Al", "N", "Al", "N", "Ga", "N", "Al", "N", "Ga", "N", "Al", "N", "Ga", "N", "Al", "N", "Al", "N", "Ga", "N", "Al", "N", "In", "N"], "positions_A": [[-0.001, 1.837, 1.237], [-0.003, 1.839, 3.153], [1.578, 0.922, 3.761], [1.558, 0.894, 0.643], [-0.001, 1.841, 6.322], [-0.0, 1.839, 8.308], [1.596, 0.91, 8.864], [1.574, 0.925, 5.644], [-1.571, 4.601, 1.288], [-1.544, 4.619, 3.183], [0.002, 3.669, 3.759], [0.004, 3.678, 0.654], [-1.564, 4.605, 6.289], [-1.46, 4.666, 8.234], [0.005, 3.689, 8.86], [0.036, 3.68, 5.653], [3.186, 1.812, 1.29], [3.185, 1.792, 3.239], [4.786, 0.92, 3.773], [4.809, 0.89, 0.632], [3.182, 1.808, 6.288], [3.18, 1.685, 8.239], [4.765, 0.903, 8.85], [4.789, 0.884, 5.664], [1.574, 4.602, 1.291], [1.544, 4.623, 3.179], [3.179, 3.686, 3.774], [3.182, 3.715, 0.852], [1.564, 4.606, 6.287], [1.455, 4.666, 8.173], [3.172, 3.68, 8.858], [3.148, 3.696, 5.754]]}}, "second_layer": {"material": "In0.3125Al0.6875N", "cell": "one special quasirandom structure of 32 atoms, and 12 random cells of 256 for its edges", "unstrained_a_by_Vegards_law_A": 3.24, "mean_strain_in_plane_percent": -1.79, "strain_along_growth_axis_percent": 1.56, "mean_tensile_stress_in_plane_GPa": -6.6, "mean_bond_lengths_A": {"Al–N": 1.904, "In–N": 2.098}, "band_gap_eV": {"HSE06": 3.202, "HSE06 with spin–orbit coupling": 3.204}, "standard_errors_of_the_random_cells_mean_eV": {"valence_edge": 0.03, "conduction_edge": 0.014, "gap": 0.041}, "small_cells_HSE06_valleys_above_its_own_conduction_edge_eV": {"Γ": [0.0], "U": [1.99, 1.97, 1.98], "K": [2.48], "M": [2.93, 2.83, 2.87]}, "small_cells_r2SCAN_splitting_of_top_two_valence_bands_by_strain_and_its_low_symmetry_eV": 0.048, "small_cells_own_highest_level_above_the_valence_edge_eV": 0.285, "structure_before_relaxing": {"cell_A": [[6.364, 0.0, 0.0], [-3.182, 5.511, 0.0], [0.0, 0.0, 10.517]], "symbols": ["In", "N", "Al", "N", "In", "N", "Al", "N", "In", "N", "Al", "N", "Al", "N", "Al", "N", "Al", "N", "In", "N", "Al", "N", "Al", "N", "In", "N", "Al", "N", "Al", "N", "Al", "N"], "positions_A": [[0.0, 1.837, 1.315], [0.0, 1.837, 3.287], [1.591, 0.919, 3.944], [1.591, 0.919, 0.657], [0.0, 1.837, 6.573], [0.0, 1.837, 8.545], [1.591, 0.919, 9.203], [1.591, 0.919, 5.916], [-1.591, 4.593, 1.315], [-1.591, 4.593, 3.287], [0.0, 3.674, 3.944], [0.0, 3.674, 0.657], [-1.591, 4.593, 6.573], [-1.591, 4.593, 8.545], [0.0, 3.674, 9.203], [0.0, 3.674, 5.916], [3.182, 1.837, 1.315], [3.182, 1.837, 3.287], [4.773, 0.919, 3.944], [4.773, 0.919, 0.657], [3.182, 1.837, 6.573], [3.182, 1.837, 8.545], [4.773, 0.919, 9.203], [4.773, 0.919, 5.916], [1.591, 4.593, 1.315], [1.591, 4.593, 3.287], [3.182, 3.674, 3.944], [3.182, 3.674, 0.657], [1.591, 4.593, 6.573], [1.591, 4.593, 8.545], [3.182, 3.674, 9.203], [3.182, 3.674, 5.916]]}, "structure_after_relaxing": {"cell_A": [[6.364, 0.0, 0.0], [-3.182, 5.511, 0.0], [0.0, 0.0, 10.566]], "symbols": ["In", "N", "Al", "N", "In", "N", "Al", "N", "In", "N", "Al", "N", "Al", "N", "Al", "N", "Al", "N", "In", "N", "Al", "N", "Al", "N", "In", "N", "Al", "N", "Al", "N", "Al", "N"], "positions_A": [[0.009, 1.85, 1.301], [0.125, 1.922, 3.47], [1.629, 0.939, 4.003], [1.72, 0.966, 0.509], [0.05, 1.833, 6.659], [-0.001, 1.821, 8.774], [1.614, 0.907, 9.206], [1.754, 0.856, 5.891], [-1.614, 4.586, 1.371], [-1.599, 4.587, 3.526], [0.012, 3.693, 4.078], [-0.025, 3.708, 0.419], [-1.575, 4.604, 6.581], [-1.602, 4.602, 8.51], [-0.013, 3.692, 9.158], [0.016, 3.816, 5.956], [3.161, 1.853, 1.224], [3.048, 1.931, 3.179], [4.719, 0.939, 4.03], [4.633, 0.986, 0.528], [3.177, 1.831, 6.654], [3.162, 1.834, 8.541], [4.733, 0.914, 9.197], [4.655, 0.846, 6.135], [1.605, 4.571, 1.31], [1.595, 4.445, 3.44], [3.168, 3.646, 4.045], [3.195, 3.531, 0.451], [1.594, 4.579, 6.652], [1.594, 4.582, 8.562], [3.185, 3.658, 9.139], [3.186, 3.655, 5.988]]}}, "superlattice_before_relaxing": {"cell_A": [[6.364, 0.0, 0.0], [-3.182, 5.511, 0.0], [0.0, 0.0, 31.048]], "symbols": ["Al", "N", "Al", "N", "Ga", "N", "Al", "N", "Al", "N", "Al", "N", "Ga", "N", "Al", "N", "Ga", "N", "Al", "N", "Ga", "N", "Al", "N", "Al", "N", "Ga", "N", "Al", "N", "In", "N", "Al", "N", "Al", "N", "Al", "N", "Al", "N", "Ga", "N", "Al", "N", "Al", "N", "Ga", "N", "In", "N", "Al", "N", "In", "N", "Al", "N", "In", "N", "Al", "N", "Al", "N", "Al", "N", "Al", "N", "In", "N", "Al", "N", "Al", "N", "In", "N", "Al", "N", "Al", "N", "Al", "N", "In", "N", "Al", "N", "In", "N", "Al", "N", "Al", "N", "In", "N", "In", "N", "Al", "N"], "positions_A": [[-0.001, 1.837, 1.237], [-0.003, 1.839, 3.153], [1.578, 0.922, 3.761], [1.558, 0.894, 0.643], [-0.001, 1.841, 6.322], [-0.0, 1.839, 8.308], [1.596, 0.91, 8.864], [1.574, 0.925, 5.644], [-1.571, 4.601, 1.288], [-1.544, 4.619, 3.183], [0.002, 3.669, 3.759], [0.004, 3.678, 0.654], [-1.564, 4.605, 6.289], [-1.46, 4.666, 8.234], [0.005, 3.689, 8.86], [0.036, 3.68, 5.653], [3.186, 1.812, 1.29], [3.185, 1.792, 3.239], [4.786, 0.92, 3.773], [4.809, 0.89, 0.632], [3.182, 1.808, 6.288], [3.18, 1.685, 8.239], [4.765, 0.903, 8.85], [4.789, 0.884, 5.664], [1.574, 4.602, 1.291], [1.544, 4.623, 3.179], [3.179, 3.686, 3.774], [3.182, 3.715, 0.852], [1.564, 4.606, 6.287], [1.455, 4.666, 8.173], [3.172, 3.68, 8.858], [3.148, 3.696, 5.754], [-0.001, 1.837, 11.37], [-0.003, 1.839, 13.286], [1.578, 0.922, 13.894], [1.558, 0.894, 10.776], [-1.571, 4.601, 11.421], [-1.544, 4.619, 13.316], [0.002, 3.669, 13.892], [0.004, 3.678, 10.787], [3.186, 1.812, 11.423], [3.185, 1.792, 13.372], [4.786, 0.92, 13.906], [4.809, 0.89, 10.765], [1.574, 4.602, 11.424], [1.544, 4.623, 13.312], [3.179, 3.686, 13.907], [3.182, 3.715, 10.985], [0.009, 1.85, 16.501], [0.125, 1.922, 18.669], [1.629, 0.939, 19.202], [1.72, 0.966, 15.709], [0.05, 1.833, 21.858], [-0.001, 1.821, 23.973], [1.614, 0.907, 24.406], [1.754, 0.856, 21.091], [-1.614, 4.586, 16.571], [-1.599, 4.587, 18.726], [0.012, 3.693, 19.278], [-0.025, 3.708, 15.618], [-1.575, 4.604, 21.78], [-1.602, 4.602, 23.709], [-0.013, 3.692, 24.357], [0.016, 3.816, 21.155], [3.161, 1.853, 16.424], [3.048, 1.931, 18.379], [4.719, 0.939, 19.229], [4.633, 0.986, 15.727], [3.177, 1.831, 21.853], [3.162, 1.834, 23.74], [4.733, 0.914, 24.396], [4.655, 0.846, 21.335], [1.605, 4.571, 16.51], [1.595, 4.445, 18.64], [3.168, 3.646, 19.245], [3.195, 3.531, 15.651], [1.594, 4.579, 21.851], [1.594, 4.582, 23.762], [3.185, 3.658, 24.339], [3.186, 3.655, 21.187], [0.009, 1.85, 27.066], [0.125, 1.922, 29.235], [1.629, 0.939, 29.768], [1.72, 0.966, 26.274], [-1.614, 4.586, 27.137], [-1.599, 4.587, 29.292], [0.012, 3.693, 29.843], [-0.025, 3.708, 26.184], [3.161, 1.853, 26.989], [3.048, 1.931, 28.944], [4.719, 0.939, 29.795], [4.633, 0.986, 26.293], [1.605, 4.571, 27.075], [1.595, 4.445, 29.205], [3.168, 3.646, 29.811], [3.195, 3.531, 26.217]]}, "superlattice_after_relaxing": {"cell_A": [[6.364, 0.0, 0.0], [-3.182, 5.511, 0.0], [0.0, 0.0, 31.048]], "symbols": ["Al", "N", "Al", "N", "Ga", "N", "Al", "N", "Al", "N", "Al", "N", "Ga", "N", "Al", "N", "Ga", "N", "Al", "N", "Ga", "N", "Al", "N", "Al", "N", "Ga", "N", "Al", "N", "In", "N", "Al", "N", "Al", "N", "Al", "N", "Al", "N", "Ga", "N", "Al", "N", "Al", "N", "Ga", "N", "In", "N", "Al", "N", "In", "N", "Al", "N", "In", "N", "Al", "N", "Al", "N", "Al", "N", "Al", "N", "In", "N", "Al", "N", "Al", "N", "In", "N", "Al", "N", "Al", "N", "Al", "N", "In", "N", "Al", "N", "In", "N", "Al", "N", "Al", "N", "In", "N", "In", "N", "Al", "N"], "positions_A": [[0.025, 1.849, 1.286], [0.021, 1.843, 3.172], [1.586, 0.915, 3.759], [1.573, 0.917, 0.622], [0.001, 1.839, 6.294], [0.001, 1.84, 8.27], [1.596, 0.91, 8.835], [1.582, 0.915, 5.63], [-1.587, 4.599, 1.229], [-1.554, 4.615, 3.133], [0.007, 3.672, 3.742], [0.007, 3.674, 0.676], [-1.555, 4.602, 6.288], [-1.456, 4.663, 8.218], [0.009, 3.686, 8.844], [0.037, 3.684, 5.626], [3.172, 1.849, 1.312], [3.181, 1.807, 3.24], [4.795, 0.912, 3.737], [4.812, 0.904, 0.837], [3.191, 1.799, 6.274], [3.183, 1.682, 8.213], [4.77, 0.901, 8.824], [4.792, 0.878, 5.629], [1.598, 4.575, 1.281], [1.569, 4.597, 3.161], [3.191, 3.687, 3.799], [3.183, 3.7, 0.634], [1.564, 4.606, 6.27], [1.454, 4.665, 8.145], [3.17, 3.678, 8.833], [3.155, 3.695, 5.752], [0.0, 1.829, 11.35], [-0.003, 1.826, 13.262], [1.598, 0.925, 13.871], [1.554, 0.896, 10.731], [-1.574, 4.607, 11.383], [-1.55, 4.632, 13.263], [-0.005, 3.673, 13.822], [0.008, 3.675, 10.764], [3.187, 1.807, 11.372], [3.184, 1.785, 13.297], [4.765, 0.933, 13.893], [4.815, 0.888, 10.724], [1.579, 4.608, 11.399], [1.552, 4.635, 13.283], [3.189, 3.67, 13.841], [3.181, 3.715, 10.948], [0.016, 1.844, 16.592], [0.122, 1.915, 18.747], [1.629, 0.927, 19.247], [1.706, 0.981, 15.747], [0.047, 1.831, 21.874], [-0.006, 1.821, 23.993], [1.612, 0.908, 24.412], [1.753, 0.852, 21.132], [-1.59, 4.593, 16.598], [-1.598, 4.581, 18.765], [0.007, 3.692, 19.322], [-0.018, 3.666, 15.654], [-1.58, 4.601, 21.806], [-1.609, 4.602, 23.731], [-0.018, 3.694, 24.36], [0.012, 3.817, 21.197], [3.16, 1.844, 16.472], [3.041, 1.918, 18.427], [4.71, 0.928, 19.268], [4.652, 0.998, 15.788], [3.175, 1.832, 21.878], [3.157, 1.838, 23.762], [4.726, 0.914, 24.402], [4.651, 0.844, 21.374], [1.586, 4.575, 16.549], [1.587, 4.437, 18.684], [3.164, 3.641, 19.271], [3.193, 3.535, 15.774], [1.593, 4.577, 21.875], [1.592, 4.582, 23.784], [3.181, 3.659, 24.355], [3.183, 3.653, 21.216], [0.004, 1.852, 27.027], [0.119, 1.93, 29.179], [1.598, 0.958, 29.761], [1.723, 0.968, 26.277], [-1.613, 4.595, 27.139], [-1.595, 4.6, 29.297], [0.006, 3.674, 29.829], [-0.031, 3.719, 26.184], [3.155, 1.855, 26.994], [3.039, 1.934, 28.956], [4.731, 0.957, 29.77], [4.62, 0.987, 26.298], [1.595, 4.576, 27.074], [1.58, 4.455, 29.209], [3.164, 3.659, 29.776], [3.191, 3.536, 26.238]]}, "run_times": ["r²SCAN+rVV10 relaxation of the 32-atom cell in our DFT code (32 atoms): 37 s on 16 vCPUs (Intel Xeon).", "HSE06 levels of the 32-atom cell in our DFT code (32 atoms): 17 s on 16 vCPUs (AMD EPYC).", "r²SCAN+rVV10 relaxation of a random cell of 256 atoms in our DFT code, 12 runs (256 atoms): 102 to 631 s each on 32 vCPUs (AMD EPYC, Intel Xeon).", "HSE06 levels of a random cell of 256 atoms in our DFT code, 6 runs (256 atoms): 110 to 306 s each on 32 vCPUs (AMD EPYC, Intel Xeon).", "HSE06 levels of a random cell of 256 atoms in our DFT code, 6 runs (256 atoms): 15 to 17 s each on one H100."]}